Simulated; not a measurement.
{"formula": "Ca2Ir4Ge3Sb", "space_group": "P-4m2", "property": "orbital make-up of the electronic states", "method": {"name": "r²SCAN, with Löwdin's projections of the states", "program": "our DFT code", "known_error": "In our tests on 61 crystals, our DFT code and VASP agreed within 0.05 eV on a centre and 1 point on a share nine times in ten, but another choice of orbitals often changes a share by 10 to 60% of itself, and typically moves a centre by 0.1 eV, or by 0.3 for an early metal's d and 0.7 for a metal's p."}, "notes": ["Our DFT code projects the states on free atoms' orbitals, made orthogonal by Löwdin's method, and our own script averages over energy, so counts and shares are approximate.", "A shell's centre is the mean energy of the middle 80% of its filled states, over all its element's atoms, and its marks are the means around their 10% and 90% points. Its count includes its share of the bonds, so a formally empty shell has one too.", "Energies are from the Fermi level, and states are counted down to −12 eV, or −17 for Ge 4s, Ge 4p, Sb 5s and Sb 5p. A shell may have gaps between its marks, so its centre is a mean and needn't be a level. Weight in a distant band can pull a mark far out, and the centre too.", "Densities of states are of both spins, and are converged to about 5%, except beside narrow peaks and in dips. Those at the Fermi level are averaged over about 0.1 eV, so beside a steep edge they take in its tail.", "The rest of the states lies in shells that aren't named, such as most elements' outer s, or in no orbital, as between the atoms. Most metals' empty p shells aren't projected on, so their neighbours' counts and shares take in part of that weight.", "The empty d shell of Ca is projected on for the shares, and not for the counts.", "The d shell of Ca is wide enough to take in part of the neighbours' states, so its weight at the Fermi level can be too high.", "These states are calculated without spin–orbit coupling, which would split Ir 5d and Sb 5p."], "structure": {"cell": {"a": 4.266, "c": 10.318}, "sites": [["Ca", "2g", 0, 0.5, 0.2394], ["Ir", "1a", 0, 0, 0], ["Ir", "1b", 0.5, 0.5, 0], ["Ir", "2g", 0, 0.5, 0.6367], ["Ge", "1c", 0.5, 0.5, 0.5], ["Ge", "2g", 0, 0.5, 0.8746], ["Sb", "1d", 0, 0, 0.5]], "relaxed_in": "r²SCAN", "starting_structure": "a calculated one from the Alexandria database"}, "values": {"filled_shells": {"Ir 5d": {"electrons_per_atom": 8.2, "centre_eV": -3.05, "lower_mark_eV": -5.4, "upper_mark_eV": -1.3}, "Ge 4s": {"electrons_per_atom": 1.5, "centre_eV": -9.51, "lower_mark_eV": -11.2, "upper_mark_eV": -3.9}, "Ge 4p": {"electrons_per_atom": 3.0, "centre_eV": -4.14, "lower_mark_eV": -6.6, "upper_mark_eV": -1.1}, "Sb 5s": {"electrons_per_atom": 1.5, "centre_eV": -10.69, "lower_mark_eV": -12.6, "upper_mark_eV": -4.4}, "Sb 5p": {"electrons_per_atom": 3.3, "centre_eV": -4.67, "lower_mark_eV": -8.2, "upper_mark_eV": -0.8}}, "states_at_the_fermi_level_per_eV_per_atom": 0.47, "mean_states_per_eV_per_atom_in_ranges_from_the_fermi_level": {"−1.5 to 0 eV": 0.46, "−0.3 to 0 eV": 0.42, "0 to 0.3 eV": 0.43, "0 to 1.5 eV": 0.46}, "shares_at_the_fermi_level_percent": {"Ir 5d": 40, "Ge 4p": 20, "Ca 3d": 16, "Sb 5p": 10, "Ge 4s": 3, "Sb 5s": 1, "the rest": 10}, "states_at_the_fermi_level_per_eV_per_atom_of_its_element": {"Ca 3d": 0.37, "Ir 5d": 0.47, "Ge 4s": 0.048, "Ge 4p": 0.31, "Sb 5s": 0.033, "Sb 5p": 0.47}}, "ground_state": {"method": "r²SCAN", "program": "our DFT code", "energy_above_hull_meV_per_atom": 71, "magnetic_order": "none"}, "notes_on_the_results": {"notes": ["Within 1.5 eV of the Fermi level the density of states, per eV and atom and averaged over about 0.1 eV, is highest (0.65) at +1.10 eV. Within 1.5 eV of the Fermi level it is lowest (0.31) at +0.50 eV."]}, "run_times": {"this_property": ["Our DFT code, r²SCAN single point with density of states, 2 runs (10 atoms, 256 k-points, 1,792-point k-mesh for the density of states): 34 to 37 s each on 16 vCPUs (AMD EPYC).", "Of these, the runs added for the analysis of the shells (methods run: r²SCAN) used 9.9 vCPU-minutes.", "Of these, the runs added for the analysis of the Fermi level (methods run: r²SCAN) used 9.1 vCPU-minutes.", "A calculation may also rest on runs that weren't added for it."]}}